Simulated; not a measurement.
{"formula": "(C10H10N2I)(PF6)", "space_group": "C2/m", "property": "spin–orbit splittings at the band edges", "method": {"name": "r²SCAN with spin–orbit coupling", "program": "dft", "known_error": "In our tests on 11 semiconductors with no atom heavier than tellurium, r²SCAN's split-off energies were typically 5% under the measured ones (in Carrier and Wei, arXiv:cond-mat/0403409), while its gaps are usually too narrow, and its spin splittings have had only one test against measurement (Sakano et al., arXiv:1205.3005)."}, "notes": ["The bands, and so the gap, were made self-consistent with spin–orbit coupling, with no atom moved.", "The crystal has an inversion, which with time reversal keeps every level twofold, so no band's spins are split.", "Coordinates of k are in the reciprocal axes of the conventional cell.", "The remaining notes are on the crystal's structure and ground state.", "In a crystal of molecules, the gap in r²SCAN+rVV10 was typically 35 to 45% narrower than by G₀W₀ in our tests.", "With spin–orbit coupling a gap in r²SCAN+rVV10 is usually too narrow, so it needn't be nearer the real one than the gap without."], "values": {"r²SCAN_gap_without_the_coupling_eV": 3.81, "r²SCAN_gap_with_the_coupling_eV": 3.69, "valence_top_at": "zone-boundary point k = (0, 0, 0.5)", "conduction_bottom_at": "Γ", "valence_spin_splitting_meV": 0, "valence_spin_splitting_coefficient_α_eV_Å": 0, "conduction_spin_splitting_meV": 0, "conduction_spin_splitting_coefficient_α_eV_Å": 0}, "structure": {"cell": {"a": 13.585, "b": 6.497, "c": 8.157, "beta": 105.55}, "sites": [["C", "4i", 0.17, 0, 0.4872], ["C", "4i", 0.1675, 0, 0.6565], ["C", "4i", 0.2636, 0, 0.4507], ["C", "4i", 0.2588, 0, 0.784], ["C", "4i", 0.3501, 0, 0.7391], ["H", "4i", 0.101, 0, 0.3835], ["H", "4i", 0.0956, 0, 0.6895], ["H", "4i", 0.2701, 0, 0.3213], ["H", "4i", 0.2596, 0, 0.9171], ["H", "4i", 0.4236, 0, 0.8322], ["P", "2a", 0, 0, 0], ["N", "4i", 0.3511, 0, 0.5754], ["I", "2d", 0, 0.5, 0.5], ["F", "4i", 0.1219, 0, 0.0883], ["F", "8j", 0.0153, 0.176, 0.8686]], "relaxed_in": "r²SCAN+rVV10", "starting_structure": "a measured one from the Crystallography Open Database"}, "ground_state": {"method": "r²SCAN+rVV10", "program": "dft", "energy_above_hull_meV_per_atom": 203, "magnetic_order": "none"}, "notes_on_the_results": {"notes": ["Without the coupling, neither edge is a threefold level that lies clear of the other bands, so no split-off energy is given.", "The remaining notes are on the crystal's structure and ground state.", "Its volume ends 7% smaller than in the measured structure from which it began. The calculation leaves out thermal and zero-point expansion."]}, "run_times": {"this_property": ["r²SCAN single point (30 atoms, 30 k-points): 17 s on 4 vCPUs (AMD EPYC).", "r²SCAN single point (30 atoms, 120 k-points): 11 s on 16 vCPUs (AMD EPYC).", "r²SCAN single point with band energies, 2 runs (30 atoms, 30 k-points): 8 s (bands at 22 k-points) and 9 s (bands at 78 k-points) on 16 vCPUs (AMD EPYC).", "r²SCAN+SOC single point with band energies (30 atoms, 30 k-points, with a search for the band edges over many further k-points): 17 s on 16 vCPUs (AMD EPYC).", "Together these used 13 vCPU-minutes."]}}